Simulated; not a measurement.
{"formula": "Cu3Sb", "space_group": "Pmmn", "property": "optical response and colour of a metal", "method": {"name": "r²SCAN", "program": "dft", "known_error": "In our tests on 21 metals, its reflectance near 633 nm missed the measured one by 4 percentage points in the median, but by 19 to 28 in copper, TiN and AuAl₂, and in an earlier test by 38 in VN."}, "notes": ["The spectrum is that of independent particles, without local fields or spin–orbit coupling. The free electrons' damping isn't calculated, but taken as 0.1 eV. The transitions between bands are smeared by 0.1 eV, and their lifetimes, which would smooth peaks and dips, are left out.", "A reflectance is a flat surface's at normal incidence, and the colour is that of its mirror reflection in daylight. They and ε are means over polarisations. The film is free-standing and has that mean ε, and the sunlight is AM1.5G. The sphere is far smaller than the wavelength, and a value for a range is a mean over photon energy.", "r²SCAN puts the filled d bands of Cu too high, so any transitions from them begin too low, in a true metal by some tenths of an eV.", "The lowest plasmon is taken as the first energy at which ε₁ rises through zero with an ε₂ under 2, or under 5 if that zero is sharp. The strongest peak of energy loss can lie far higher. Over 8 eV ε₁ often grazes zero, so the plasmon can be many eV wide, and another zero could have counted. Its energy hasn't been tested against measurement.", "The remaining notes are on the crystal's structure and ground state.", "A real form can lie above another if it is made at high pressure or temperature. DFT can also misrank two forms, as r²SCAN puts rutile above anatase, and hcp Co above bcc."], "caution": "The crystal's structure or ground state is in some doubt; see the notes after the results.", "values": {"unscreened_plasma_energy_of_free_electrons_eV": 4.85, "least_unscreened_plasma_energy_over_polarisations_eV": 4.41, "polarisation_of_plasmon_and_onset": "along a", "lowest_plasmon_eV": 15.15, "interband_onset_eV": null, "reflectance_percent": {"450 nm": 63, "550 nm": 65, "633 nm": 64, "650 nm": 64}, "permittivity_at_633_nm": {"ε1": -4.9, "ε2": 30}, "interband_ε2": {"0.5 eV": 54, "0.75 eV": 51, "1 eV": 50, "1.25 eV": 37, "1.5 eV": 33, "2 eV": 30, "3 eV": 15, "5 eV": 7.2}, "plasmonic_quality_−ε1/ε2_at_633_nm": 0.16, "colour_CIELAB": {"L*": 84, "a*": -1, "b*": 1, "C*": 1}, "sunlight_absorbed_by_an_opaque_piece_percent": 35, "daylight_through_a_10_nm_film_percent": 15, "width_of_hyperbolic_range_eV": 0.0, "absorption_of_a_small_sphere_in_water_um2_per_um3": {"400 to 700 nm": 12, "700 to 1350 nm": 4.0}, "mean_interband_ε2_from_800_to_2500_nm": 44}, "structure": {"origin_choice": 2, "cell": {"a": 4.243, "b": 5.447, "c": 5.054}, "sites": [["Cu", "2a", 0.25, 0.25, 0.2171], ["Cu", "4e", 0.25, 0.504, 0.6452], ["Sb", "2b", 0.25, 0.75, 0.1594]], "relaxed_in": "r²SCAN", "starting_structure": "a calculated one from the Materials Project"}, "ground_state": {"method": "r²SCAN", "program": "dft", "energy_above_hull_meV_per_atom": 101, "magnetic_order": "none"}, "notes_on_the_results": {"notes": ["The free electrons' plasma energy is 4.85 eV (5.1 along a, 4.4 along b and 5.0 along c). The plasmon is given for light polarised along a, where the crystal conducts best. That polarisation's ε₁ first rises through zero at 1.43 eV, but with an ε₂ of 26 that is too damped to count as a plasmon. The lowest zero that is sharp, or has little loss, is the plasmon at 15.15 eV.", "For light polarised along a, the ε₂ of the transitions between bands is already over 1 at 0.3 eV, the lowest energy that is looked at, so no onset is given. A clear window, in which it stays under 1 just above the plasmon, is looked for only where the plasmon lies under 5 eV.", "At 633 nm, by axis, ε is −1.9 + 28i along a, 2.6 + 35i along b and −16 + 29i along c. Depending on the polarisation, it reflects 60% along a, 61% along b and 70% along c, a contrast of 10 points.", "The absorption of a small sphere of it in water has no strong, clear peak between 0.5 and 5 eV, but rises to 71 μm² per μm³ by 5 eV. The sphere's plasmon needs ε₁ near −3.5 and a small ε₂.", "From 1.24 eV to 2.02 eV, ε₁ is negative for one polarisation and positive for another, and that is the widest of several such stretches. But to count as hyperbolic it has to be larger in size than ε₂ in both, and no such range is 0.05 eV wide. Within that stretch it comes nearest at 1.68 eV, where ε is 0.49 + 30i along a, 8.3 + 29i along b and −19 + 41i along c.", "The remaining notes are on the crystal's structure and ground state.", "Another structure of this formula, one built by analogy with a form of Cu₃As, in space group I-43d, lies 11 meV per atom below the crystal."]}, "run_times": {"this_property": ["r²SCAN single point with independent-particle optics (8 atoms, 504 k-points, 37 empty bands): 39 min on 4 vCPUs (AMD EPYC)."]}}